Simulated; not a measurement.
{"formula": "NbVGe4", "space_group": "C2/m", "property": "relaxed structure and formation energy", "method": {"name": "r²SCAN", "program": "dft", "known_error": "On alloys and other crystals with few anions or none in our tests, it missed measured formation enthalpies by 0.05 eV per atom and volumes by 1.5% on average. Its competing phases and elements may have used any of our builds. Put on one zero, their energies agreed within 0.13 meV per atom in nine of ten, but about one magnetic run in fifty ended in another state."}, "notes": ["A learned potential took the relaxation's first steps, and DFT finished it. No distortion of lower symmetry was looked for, except any that an order of spins or orbitals brings, so the crystal may be unstable against one.", "The hull is built from a list of measured and predicted phases of these elements, in the same method. Most of those were relaxed by a learned potential and then loosely by DFT, which in a few left the potential's cell as it was.", "In our tests the cohesive energies of 22 transition metals missed by 0.4 eV per atom on average, and a compound carries its elements' errors in proportion.", "The states at the Fermi level are averaged over about 0.1 eV.", "A label such as Ge1 counts that element's sites, in the structure's order.", "The formation energy is relative to bcc Nb, bcc V and diamond Ge.", "Our list of phases has no other structure of this formula, so none was compared."], "structure": {"cell": {"a": 8.993, "b": 3.328, "c": 6.649, "beta": 111.65}, "sites": [["Nb", "2a", 0, 0, 0], ["V", "2c", 0, 0, 0.5], ["Ge", "4i", 0.3379, 0, 0.1783], ["Ge", "4i", 0.3387, 0, 0.6607]], "relaxed_in": "r²SCAN", "before_relaxation": {"source": "a calculated one from the Alexandria database", "space_group": "C2/m", "cell": {"a": 9.081, "b": 3.349, "c": 6.689, "beta": 111.61}, "sites": [["Nb", "2a", 0, 0, 0], ["V", "2c", 0, 0, 0.5], ["Ge", "4i", 0.3374, 0, 0.1773], ["Ge", "4i", 0.3392, 0, 0.6609]]}}, "values": {"formation_energy_eV_per_atom": -0.15, "energy_above_hull_meV_per_atom": 127, "cohesive_energy_eV_per_atom": 4.59, "band_gap_eV": 0.0, "states_at_fermi_level_per_eV_per_atom": 0.35, "unenhanced_sommerfeld_coefficient_mJ_per_K2_per_mol_of_atoms": 0.82, "density_g_per_cm3": 7.8, "volume_Å3_per_atom": 15.41, "magnetic_order": "none", "dimensions_of_bonding": 3, "is_polar": false, "nearest_neighbours_Å": {"V–Ge": 2.68, "Nb–Ge": 2.75}, "neighbours": {"Nb": "10 Ge (8 at 2.75 and 2 at 2.82 Å), 2 V at 3.32 Å and 2 Nb at 3.33 Å", "V": "10 Ge (8 at 2.68 and 2 at 2.83 Å), 2 Nb at 3.32 Å and 2 V at 3.33 Å", "Ge1": "2 V at 2.68 Å, 5 Ge (1 at 2.70, 2 at 2.77 and 2 at 2.85 Å) and 3 Nb (2 at 2.75 and 1 at 2.82 Å)", "Ge2": "3 V (2 at 2.68 and 1 at 2.83 Å), 5 Ge (1 at 2.70, 2 at 2.71 and 2 at 2.77 Å) and 2 Nb at 2.75 Å"}, "lowest_mixture_of_other_formulas": [{"formula": "NbGe2", "space_group": "P6_222", "share_of_atoms": 0.5, "formation_energy_eV_per_atom": -0.329, "structure_is_from": "the Materials Project"}, {"formula": "V5Ge3", "space_group": "I4/mcm", "share_of_atoms": 0.267, "formation_energy_eV_per_atom": -0.422, "structure_is_from": "the Materials Project"}, {"formula": "Ge", "share_of_atoms": 0.233}], "energy_above_that_mixture_meV_per_atom": 127}, "notes_on_the_results": {"notes": ["No lower state came from starting with parallel or opposed spins."]}, "run_times": {"relaxation_and_ground_state": ["The learned potential PET-OMat, first guess at the structure, which DFT may not use (6 atoms): 11 s on 4 vCPUs (AMD EPYC).", "r²SCAN single point, 9 runs (6 atoms): from 7 s (400 k-points, light settings) to 18 s (972 k-points) on 4 vCPUs (AMD EPYC), summing to 1.8 min.", "r²SCAN single point, 4 runs (12 atoms, spin-polarised, light settings): from 14 s (242 k-points) to 18 s (225 k-points) on 16 vCPUs (AMD EPYC), summing to 65 s.", "r²SCAN relaxation, 2 runs (6 atoms): 10 s (480 k-points, 6 steps) and 14 s (972 k-points, 4 steps) on 16 vCPUs (AMD EPYC).", "r²SCAN single point with band energies (6 atoms, 480 k-points, bands at 614 k-points): 10 s on 16 vCPUs (AMD EPYC).", "Together these used 34 vCPU-minutes."]}}